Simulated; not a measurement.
{"series": "Guests put into the same voids of amorphous Ru₅₀Ta₅₀, in which only the guest changes", "guest": "W", "host": "amorphous Ru₅₀Ta₅₀", "what": "One extra W atom, put in turn into each cell's roomiest void and the roomiest that lies 4.5 Å or more from that, and the lowest way that was found out of the place in which it comes to rest. That can be the site of a host atom, which it has pushed away. These are single hops, often uphill or with neighbours moving too, and not a path across the film.", "method": "Plane-wave PAW DFT in our DFT code, in neutral cells at the host's own lattice, with a Gaussian smearing of 0.1 eV and no vibrational terms. r²SCAN relaxed the atoms to about 0.025 eV/Å, and ran climbing-image elastic bands to 0.06, at the one k-point (¼, ¼, ¼) and without the program's default test that a top has only one unstable direction. Its energies are single points with a search for lower electronic states, on a shifted 2×2×2 mesh, with a smooth cutoff centred on 510 eV, and are extrapolated to no smearing. PBEsol and RPBE have the same structures, scaled to the host's volume in that functional, with no relaxation or search of their own, so a very low barrier can come out negative. They start from r²SCAN's state, or for a foreign guest from V to Ni afresh, with a moment on it.", "search": "The learned potential PET-MAD-S 1.6 let the guest fall, up to six times, to any lower state that it found within 2 Å or behind a barrier under 0.3 eV. It then pulled it in up to 16 directions until it rested in a well 2 Å or more away, and relaxed up to six of those paths. r²SCAN ran up to four of the lowest. From r²SCAN's start, another learned potential then made bands to up to 32 points around the guest, and r²SCAN ran up to three of the lowest. Where r²SCAN met a lower start, both searches proposed again from there, for up to six rounds in all. r²SCAN's lowest band from the last start that moves the guest 1.8 Å or more is given, with any that ends in a well preferred. In 1 of the voids a like guest's result pointed to a much lower path or site, so its path, or its whole structure with this guest in its place, was tried too, with more rounds from any lower start. ", "definitions": "The solution energy is the cell's with the guest, less the host's and that of an atom of the guest's element. Where the host relaxed to a lower state once the guest was taken out, that state is the reference (host_settled_by_eV). The barrier is the path's top over its start, and the top over the element is the sum of those two. Any settling of the glass along the path counts in its top and end. An element's reference is its crystal, relaxed in each functional: body-centred cubic W. A rate is (kT/h) exp(−barrier/kT), with that prefactor assumed, for a guest that is already at the start. It ignores the hop back, and so is no rate of diffusion. Neighbours lie within 0.45 Å of the sum of the two covalent radii. Charges and volumes are Bader's, and are null where the program warned of unstable basins at or beside the guest, and for Be, whose charges proved erratic. Moments are Hirshfeld's, and in a host that is otherwise no magnet a small one on the cell alone may be an artefact. atoms_near lists those within 3.6 Å of the guest, by their x, y and z from it in Å. band is at the one k-point, and gives each image's distance of the guest from its start in Å, and its energy in eV. Of the other bands, an unfinished one was usually stopped as too high, so its top is no saddle, and one to no well ends under 0.05 eV below its top. band's_warnings are the program's own codes. estimated_change_at_a_relaxed_volume_eV comes from the pressures and the bulk modulus, and isn't included in any value.", "lab_check": "This missed its check. In 16 scored cases in glasses of metals alone, the main method's mean barrier was on average 48% from the measured activation energy of diffusion (Hahn et al., 1987; Dörner and Mehrer, 1991; Sharma et al., 1994; Faupel et al., 2003; Rigoni et al., 2024), and too low in all, where our mark was 20%. So these single hops' barriers and rates shouldn't be taken for those of long-range diffusion. Changes between guests in one glass were off by a mean of 0.18 eV, or 65% of their measured size, and 8 of the 8 over 0.3 eV had the right sign. Ag's mean barrier in CuZr was 32% over a doubtful measurement that we had set aside beforehand. No solution energy was checked.", "known_errors": "Sites differ, so in nitrides and carbides a case's mean solution energy has a standard error of about 0.24 eV (34% of its typical size), and its mean barrier one of 0.23 eV (18%). In other hosts those are 0.16 eV (26%) and 0.18 eV (16%). A missed path leaves a barrier too high, and a missed site leaves a solution energy too high and usually its barrier too low. A settling of the glass that no run exposed counts as binding, and leaves a solution energy too low. The later rounds of the search lowered the first round's top by over 0.1 eV in 161 of 791 voids. In 5% of hops the motion across the top is chiefly the host's, so the barrier of the guest's own step may differ. In 15 cases, a search twice as hard from another seed moved 90 solution energies by a mean of 0.24 eV (31% of their mean size): 22 down and 14 up by over 0.1 eV, and at worst by 2.0. It moved 88 barriers by a mean of 0.29 eV (22% of their mean size): 22 down and 24 up by over 0.1 eV, and at worst by 2.5. It moved those 15 cases' mean barriers by a mean of 0.16 eV (12% of their mean size). Going from the one k-point to the mesh moved 1309 barriers of voids and vacancies by a mean of 0.05 eV (5% of their mean size), and a 3×3×3 mesh then moved 16 voids' barriers by a mean of 0.02 eV (1% of their mean size). VASP's r²SCAN, on the same structures, differed from 23 barriers by a mean of 0.005 eV (0.5% of their mean size). The test of a top's order left 13 voids' barriers unchanged, 12 of them in metallic glasses. Three more, in trial cells of nitrides, gave no comparison, as the repeat found a lower start. No larger cell was tried.", "the_host": {"cells": "3 periodic cells with no surface, chosen from four or five for a low energy and no strong Bragg peak, though so small a cell can be partly ordered or demixed. Learned potentials quenched them from the melt (NEP89, under 1 GPa, at about 9 K/ps; PET-MAD-S 1.6 at about 60 and 70 K/ps). The learned PET-MAD-S 1.6 annealed each briefly and kept whichever of 550 or more local disturbances, swaps of unlike atoms among them, lowered it, and r²SCAN relaxed it to about zero stress. Such a glass can still settle further, and a deposited film can be more porous, less pure or crystalline.", "atoms_in_a_cell": {"Ru": 50, "Ta": 50}, "in_r²SCAN_without_spin": {"density_g_cm3": 14.5, "one_cell's_rough_bulk_modulus_GPa": 250, "states_at_the_Fermi_level_per_eV_and_atom": 0.72, "mean_Bader_charges_e": {"Ru": -1.0, "Ta": 1.0}}}, "over_the_voids": {"solution_energy_eV": {"count": 6, "mean": {"r²SCAN": 1.07, "PBEsol": 0.87, "RPBE": 0.92}, "r²SCAN's_range": [0.25, 1.71], "r²SCAN's_standard_error": 0.23, "methods'_agreement_beyond_0.05_eV": {"on_each_member's_sign": {"agree": 6, "disagree": 0}, "on_each_pair's_order": {"agree": 15, "disagree": 0}}}, "barrier_eV": {"count": 6, "mean": {"r²SCAN": 1.45, "PBEsol": 1.5, "RPBE": 1.36}, "r²SCAN's_range": [0.57, 3.27], "r²SCAN's_standard_error": 0.42, "methods'_agreement_beyond_0.05_eV": {"on_each_member's_sign": {"agree": 6, "disagree": 0}, "on_each_pair's_order": {"agree": 14, "disagree": 1}}}, "top_over_the_element_eV": {"count": 6, "mean": {"r²SCAN": 2.51, "PBEsol": 2.37, "RPBE": 2.28}, "r²SCAN's_range": [1.88, 3.92], "r²SCAN's_standard_error": 0.3, "methods'_agreement_beyond_0.05_eV": {"on_each_member's_sign": {"agree": 6, "disagree": 0}, "on_each_pair's_order": {"agree": 13, "disagree": 0, "too_close_to_tell": 2}}}}, "voids": [{"cell": 1, "solution_energy_eV": {"r²SCAN": 0.25, "PBEsol": 0.11, "RPBE": 0.22}, "barrier_eV": {"r²SCAN": 2.0, "PBEsol": 1.91, "RPBE": 1.8}, "top_over_the_element_eV": {"r²SCAN": 2.25, "PBEsol": 2.02, "RPBE": 2.02}, "end_over_start_eV": {"r²SCAN": 1.71, "PBEsol": 1.79, "RPBE": 1.6}, "log10_of_the_hop's_rate_per_s": {"100 °C": {"r²SCAN": -14.1, "PBEsol": -12.8, "RPBE": -11.4, "spread": 2.7}, "400 °C": {"r²SCAN": -1.8, "PBEsol": -1.1, "RPBE": -0.3, "spread": 1.5}}, "in_r²SCAN": {"start's_distance_from_the_void_Å": 1.0, "at_the_start": {"neighbours": {"Ru": {"count": 7, "shortest_Å": 2.37, "mean_Å": 2.83}, "Ta": {"count": 7, "shortest_Å": 2.62, "mean_Å": 3.0}}, "charge_e": 0.09, "volume_Å³": 16.0, "moment_μB": 0.0}, "host_atoms_displaced_over_1_Å_at_the_start": {}, "rise_in_the_cell's_pressure_on_insertion_GPa": 2.15, "estimated_change_at_a_relaxed_volume_eV": {"solution_energy": -0.09, "barrier": -0.06}, "at_the_top": {"neighbours": {"Ru": {"count": 6, "shortest_Å": 2.44, "mean_Å": 2.93}, "Ta": {"count": 6, "shortest_Å": 2.67, "mean_Å": 3.03}}, "charge_e": 0.13, "volume_Å³": 18.0, "moment_μB": 0.0}, "moving_most_across_the_top": "the guest", "at_the_end": {"neighbours": {"Ru": {"count": 6, "shortest_Å": 2.46, "mean_Å": 2.92}, "Ta": {"count": 6, "shortest_Å": 2.54, "mean_Å": 2.81}}, "charge_e": -0.18, "volume_Å³": 17.1, "moment_μB": 0.0}, "jump_Å": 3.05, "neighbours_left_behind": 9, "other_atoms_that_moved_over_1_Å": ["Ru 1.2"], "band": [[0.0, 0.0], [0.1, 0.23], [0.6, 0.54], [0.8, 0.6], [1.0, 0.39], [1.3, 0.92], [2.1, 1.87], [2.6, 1.67], [2.9, 1.62], [3.0, 1.62], [3.0, 1.6]], "other_bands'_tops_eV": ["2.49", "2.51", "2.57", "2.56 (unfinished)", "2.58 (unfinished)"], "moved_with_spin": false, "rise_in_the_cell's_pressure_from_start_to_top_GPa": 0.66}}, {"cell": 1, "solution_energy_eV": {"r²SCAN": 1.58, "PBEsol": 1.33, "RPBE": 1.39}, "barrier_eV": {"r²SCAN": 0.89, "PBEsol": 0.99, "RPBE": 0.87}, "top_over_the_element_eV": {"r²SCAN": 2.47, "PBEsol": 2.31, "RPBE": 2.25}, "end_over_start_eV": {"r²SCAN": -0.21, "PBEsol": -0.05, "RPBE": -0.16}, "log10_of_the_hop's_rate_per_s": {"100 °C": {"r²SCAN": 0.8, "PBEsol": -0.4, "RPBE": 1.2, "spread": 1.6}, "400 °C": {"r²SCAN": 6.5, "PBEsol": 5.8, "RPBE": 6.7, "spread": 0.9}}, "in_r²SCAN": {"start's_distance_from_the_void_Å": 0.4, "at_the_start": {"neighbours": {"Ru": {"count": 6, "shortest_Å": 2.37, "mean_Å": 2.68}, "Ta": {"count": 6, "shortest_Å": 2.64, "mean_Å": 2.94}}, "charge_e": 0.19, "volume_Å³": 15.3, "moment_μB": 0.0, "atoms_near": "Ru -0.25 -0.28 -2.34; Ru 0.06 2.43 0.61; Ru -1.58 -1.91 0.54; Ta -2.13 1.07 1.12; Ta 2.37 0.48 1.09; Ru 1.01 -1.78 1.91; Ta 0.66 -2.67 -0.63; Ru -0.20 0.69 2.83; Ru 2.36 -0.53 -1.67; Ta 1.28 1.91 -1.94; Ta -2.75 -0.39 -1.45; Ta -1.67 2.51 -1.52"}, "host_atoms_displaced_over_1_Å_at_the_start": {}, "rise_in_the_cell's_pressure_on_insertion_GPa": 2.65, "estimated_change_at_a_relaxed_volume_eV": {"solution_energy": -0.14, "barrier": -0.06}, "at_the_top": {"neighbours": {"Ru": {"count": 7, "shortest_Å": 2.49, "mean_Å": 2.87}, "Ta": {"count": 5, "shortest_Å": 2.55, "mean_Å": 2.8}}, "charge_e": 0.12, "volume_Å³": 16.0, "moment_μB": 0.0, "atoms_near": "Ru 0.97 -1.91 1.27; Ru -0.79 1.58 1.79; Ta 2.15 1.03 -0.92; Ru -2.02 -1.13 -1.15; Ta -1.67 -1.33 1.60; Ru -0.10 2.69 -0.82; Ta 0.38 -1.96 -2.02; Ta -2.35 1.59 -0.45; Ru -0.61 0.51 -2.88; Ta 0.86 -0.07 2.93; Ru 2.29 1.77 1.56; Ru 2.87 -1.50 -1.11"}, "moving_most_across_the_top": "Ru, 2.5 Å from the guest", "at_the_end": {"neighbours": {"Ru": {"count": 6, "shortest_Å": 2.6, "mean_Å": 2.97}, "Ta": {"count": 6, "shortest_Å": 2.65, "mean_Å": 2.73}}, "charge_e": -0.39, "volume_Å³": 17.9, "moment_μB": 0.0}, "jump_Å": 2.93, "neighbours_left_behind": 7, "other_atoms_that_moved_over_1_Å": ["Ru 3.0", "Ta 1.8", "Ru 1.2", "Ta 1.2"], "band": [[0.0, 0.0], [0.4, 0.32], [0.8, 0.4], [1.2, 0.56], [1.5, 0.17], [1.5, 0.52], [1.6, 0.87], [1.8, 0.46], [2.0, 0.14], [2.5, -0.03], [2.9, -0.28]], "other_bands'_tops_eV": ["1.79", "2.04 (unfinished)", "2.12 (unfinished)", "2.15 (unfinished)", "2.24 (unfinished)"], "proposed_paths_that_gave_no_band": 1, "moved_with_spin": false, "rise_in_the_cell's_pressure_from_start_to_top_GPa": 0.49}}, {"cell": 2, "took_the_site_of_a_host_atom": "Ru", "solution_energy_eV": {"r²SCAN": 0.65, "PBEsol": 0.5, "RPBE": 0.53}, "barrier_eV": {"r²SCAN": 3.27, "PBEsol": 3.22, "RPBE": 3.06}, "top_over_the_element_eV": {"r²SCAN": 3.92, "PBEsol": 3.72, "RPBE": 3.59}, "end_over_start_eV": {"r²SCAN": 1.89, "PBEsol": 2.04, "RPBE": 1.87}, "log10_of_the_hop's_rate_per_s": {"100 °C": {"r²SCAN": -31.3, "PBEsol": -30.7, "RPBE": -28.4, "spread": 2.9}, "400 °C": {"r²SCAN": -11.3, "PBEsol": -11.0, "RPBE": -9.7, "spread": 1.6}}, "in_r²SCAN": {"start's_distance_from_the_void_Å": 1.7, "at_the_start": {"neighbours": {"Ru": {"count": 6, "shortest_Å": 2.6, "mean_Å": 2.83}, "Ta": {"count": 6, "shortest_Å": 2.61, "mean_Å": 2.78}}, "charge_e": -0.35, "volume_Å³": 17.3, "moment_μB": 0.0, "atoms_near": "Ru 2.18 1.26 -0.67; Ta -1.58 -1.44 -1.51; Ru -0.12 2.57 -0.58; Ta 1.25 -1.33 -1.91; Ta -1.30 1.66 1.71; Ru 1.23 1.58 1.85; Ta 0.40 -2.76 0.66; Ta -2.05 -1.35 1.48; Ru -0.14 -0.40 2.92; Ru -2.58 1.35 -0.65; Ta 2.76 -0.83 0.83; Ru -0.89 0.98 -2.75"}, "host_atoms_displaced_over_1_Å_at_the_start": {"Ru": 1}, "rise_in_the_cell's_pressure_on_insertion_GPa": 2.65, "estimated_change_at_a_relaxed_volume_eV": {"solution_energy": -0.15, "barrier": -0.12}, "at_the_top": {"neighbours": {"Ru": {"count": 6, "shortest_Å": 2.6, "mean_Å": 3.03}, "Ta": {"count": 7, "shortest_Å": 2.61, "mean_Å": 2.98}}, "charge_e": -0.23, "volume_Å³": 19.3, "moment_μB": 0.0, "atoms_near": "Ru 1.63 1.92 0.64; Ta -2.42 -0.97 0.17; Ta 0.72 -2.61 0.17; Ta 2.48 0.08 -1.15; Ru -0.38 0.38 -2.81; Ta 0.47 2.43 -1.50; Ru -2.16 1.50 -1.21; Ta 1.85 -0.56 2.24; Ru 0.36 1.41 2.76; Ru -1.13 2.87 0.81; Ta 0.93 -1.76 -2.79; Ru -1.53 -2.27 -2.15; Ta -0.81 -2.40 2.45"}, "moving_most_across_the_top": "the guest", "at_the_end": {"neighbours": {"Ru": {"count": 6, "shortest_Å": 2.79, "mean_Å": 2.98}, "Ta": {"count": 7, "shortest_Å": 2.63, "mean_Å": 2.97}}, "charge_e": -0.11, "volume_Å³": 19.1, "moment_μB": 0.0}, "jump_Å": 2.52, "neighbours_left_behind": 6, "other_atoms_that_moved_over_1_Å": ["Ta 2.7", "Ru 2.1", "Ta 1.3"], "band": [[0.0, 0.0], [0.0, 0.39], [0.1, 0.93], [0.4, 1.88], [1.1, 2.4], [1.9, 2.99], [2.3, 2.78], [2.4, 2.52], [2.4, 2.25], [2.5, 2.31], [2.5, 1.87]], "other_bands'_tops_eV": ["3.02", "3.37 (unfinished)", "3.58 (unfinished)", "4.86 (unfinished)"], "moved_with_spin": false, "rise_in_the_cell's_pressure_from_start_to_top_GPa": 0.91}}, {"cell": 2, "took_the_site_of_a_host_atom": "Ta", "solution_energy_eV": {"r²SCAN": 1.71, "PBEsol": 1.41, "RPBE": 1.48}, "end_over_start_eV": {"r²SCAN": -0.34, "PBEsol": -0.1, "RPBE": -0.19}, "log10_of_the_hop's_rate_per_s": {"100 °C": {"r²SCAN": 2.0, "PBEsol": -1.1, "RPBE": 2.1, "spread": 3.2}, "400 °C": {"r²SCAN": 7.1, "PBEsol": 5.4, "RPBE": 7.2, "spread": 1.8}}, "in_r²SCAN": {"start's_distance_from_the_void_Å": 1.2, "at_the_start": {"neighbours": {"Ru": {"count": 6, "shortest_Å": 2.49, "mean_Å": 2.85}, "Ta": {"count": 7, "shortest_Å": 2.66, "mean_Å": 2.96}}, "charge_e": -0.03, "volume_Å³": 16.8, "moment_μB": 0.0}, "host_atoms_displaced_over_1_Å_at_the_start": {"Ru": 1, "Ta": 1}, "rise_in_the_cell's_pressure_on_insertion_GPa": 2.46, "estimated_change_at_a_relaxed_volume_eV": {"solution_energy": -0.13, "barrier": -0.08}, "at_the_top": {"neighbours": {"Ru": {"count": 5, "shortest_Å": 2.43, "mean_Å": 2.7}, "Ta": {"count": 7, "shortest_Å": 2.63, "mean_Å": 2.95}}, "charge_e": -0.1, "volume_Å³": 16.4, "moment_μB": 0.0, "atoms_near": "Ru 1.48 -0.45 1.87; Ru -0.48 2.07 -1.42; Ta -1.25 -1.67 1.60; Ru -0.59 -2.42 -0.96; Ru 2.07 -1.43 -0.96; Ta 2.06 1.14 -1.30; Ta 0.58 2.33 1.23; Ta -2.64 0.04 -0.94; Ta -0.21 -0.72 -2.83; Ru -2.31 1.97 0.84; Ta 1.19 -3.04 0.85; Ta -1.84 0.59 2.98"}, "moving_most_across_the_top": "Ta, 2.6 Å from the guest", "at_the_end": {"neighbours": {"Ru": {"count": 7, "shortest_Å": 2.53, "mean_Å": 2.74}, "Ta": {"count": 6, "shortest_Å": 2.84, "mean_Å": 3.14}}, "charge_e": 0.41, "volume_Å³": 15.9, "moment_μB": 0.0}, "jump_Å": 2.4, "neighbours_left_behind": 5, "other_atoms_that_moved_over_1_Å": ["Ta 2.2", "Ta 1.9", "Ru 1.1", "Ru 1.0"], "band": [[0.0, 0.0], [0.1, 0.13], [0.4, 0.46], [0.8, 0.8], [1.0, 0.61], [1.2, 0.4], [1.3, 0.32], [1.5, 0.33], [1.7, 0.28], [2.0, -0.16], [2.4, -0.39]], "other_bands'_tops_eV": ["0.80", "2.13 (unfinished)"], "moved_with_spin": false, "rise_in_the_cell's_pressure_from_start_to_top_GPa": 0.69}}, {"cell": 3, "doubts": ["Some of these results are doubtful; see the notes after them."], "solution_energy_eV": {"r²SCAN": 0.9, "PBEsol": 0.81, "RPBE": 0.8}, "barrier_eV": {"r²SCAN": 1.13, "PBEsol": 1.16, "RPBE": 1.04}, "top_over_the_element_eV": {"r²SCAN": 2.03, "PBEsol": 1.97, "RPBE": 1.84}, "end_over_start_eV": {"r²SCAN": 1.1, "PBEsol": 1.09, "RPBE": 0.98}, "log10_of_the_hop's_rate_per_s": {"100 °C": {"r²SCAN": -2.4, "PBEsol": -2.8, "RPBE": -1.2, "spread": 1.6}, "400 °C": {"r²SCAN": 4.7, "PBEsol": 4.5, "RPBE": 5.4, "spread": 0.9}}, "in_r²SCAN": {"start's_distance_from_the_void_Å": 3.3, "at_the_start": {"neighbours": {"Ru": {"count": 6, "shortest_Å": 2.52, "mean_Å": 3.05}, "Ta": {"count": 7, "shortest_Å": 2.64, "mean_Å": 2.85}}, "charge_e": -0.32, "volume_Å³": 17.9, "moment_μB": 0.0, "atoms_near": "Ru -1.50 1.58 1.27; Ru -0.13 0.48 -2.50; Ta 0.38 -0.53 2.56; Ta 0.95 2.51 -0.34; Ta -1.29 -2.33 0.88; Ta -2.60 0.30 -1.02; Ta 1.68 -1.39 -1.79; Ta 2.70 0.13 0.86; Ru 1.31 1.94 2.25; Ru 1.82 -2.56 0.90; Ta -1.41 -2.15 -2.07; Ru 2.70 1.11 -1.62; Ru -1.34 2.76 -1.40"}, "host_atoms_displaced_over_1_Å_at_the_start": {"Ru": 1}, "rise_in_the_cell's_pressure_on_insertion_GPa": 2.19, "estimated_change_at_a_relaxed_volume_eV": {"solution_energy": -0.1, "barrier": -0.09}, "at_the_top": {"neighbours": {"Ru": {"count": 4, "shortest_Å": 2.73, "mean_Å": 2.94}, "Ta": {"count": 9, "shortest_Å": 2.41, "mean_Å": 2.98}}, "charge_e": -0.5, "volume_Å³": 18.2, "moment_μB": 0.0}, "moving_most_across_the_top": "the guest", "at_the_end": {"neighbours": {"Ru": {"count": 4, "shortest_Å": 2.54, "mean_Å": 2.91}, "Ta": {"count": 8, "shortest_Å": 2.48, "mean_Å": 2.83}}, "charge_e": -0.49, "volume_Å³": 17.9, "moment_μB": 0.0}, "jump_Å": 2.95, "neighbours_left_behind": 8, "other_atoms_that_moved_over_1_Å": ["Ru 1.0"], "band": [[0.0, 0.0], [0.1, 0.06], [0.4, 0.46], [0.9, 0.94], [1.4, 0.67], [1.4, 0.71], [1.5, 0.75], [2.1, 1.13], [2.4, 1.06], [2.6, 1.07], [3.0, 0.97]], "other_bands'_tops_eV": ["1.13", "1.43 (unfinished)", "2.45 (unfinished)", "2.70 (unfinished)"], "moved_with_spin": false, "rise_in_the_cell's_pressure_from_start_to_top_GPa": 0.87}, "notes_on_the_results": {"doubts": ["The end lies under 0.05 eV below the top, on the band or in the single points, so the guest may fall straight back."]}}, {"cell": 3, "solution_energy_eV": {"r²SCAN": 1.3, "PBEsol": 1.09, "RPBE": 1.13}, "barrier_eV": {"r²SCAN": 0.57, "PBEsol": 0.66, "RPBE": 0.57}, "top_over_the_element_eV": {"r²SCAN": 1.88, "PBEsol": 1.75, "RPBE": 1.7}, "end_over_start_eV": {"r²SCAN": 0.26, "PBEsol": 0.42, "RPBE": 0.28}, "log10_of_the_hop's_rate_per_s": {"100 °C": {"r²SCAN": 5.1, "PBEsol": 3.9, "RPBE": 5.2, "spread": 1.3}, "400 °C": {"r²SCAN": 8.9, "PBEsol": 8.2, "RPBE": 8.9, "spread": 0.7}}, "in_r²SCAN": {"start's_distance_from_the_void_Å": 1.5, "at_the_start": {"neighbours": {"Ru": {"count": 7, "shortest_Å": 2.43, "mean_Å": 2.78}, "Ta": {"count": 5, "shortest_Å": 2.65, "mean_Å": 2.9}}, "charge_e": 0.19, "volume_Å³": 15.8, "moment_μB": 0.0, "atoms_near": "Ru 2.31 0.76 0.07; Ru -2.47 -0.04 0.12; Ta -0.91 -2.26 1.03; Ru 0.59 2.16 -1.43; Ta 1.52 -0.59 -2.18; Ta -0.01 2.31 1.48; Ru -1.05 -1.79 -1.85; Ru 1.54 -1.22 2.09; Ru -1.14 0.33 2.82; Ta -1.22 0.66 -2.81; Ru 0.96 -2.99 -0.50; Ta -1.90 2.55 -0.63"}, "host_atoms_displaced_over_1_Å_at_the_start": {"Ru": 1}, "rise_in_the_cell's_pressure_on_insertion_GPa": 2.31, "estimated_change_at_a_relaxed_volume_eV": {"solution_energy": -0.11, "barrier": -0.04}, "at_the_top": {"neighbours": {"Ru": {"count": 6, "shortest_Å": 2.5, "mean_Å": 2.77}, "Ta": {"count": 7, "shortest_Å": 2.52, "mean_Å": 3.17}}, "charge_e": 0.32, "volume_Å³": 16.2, "moment_μB": 0.0}, "moving_most_across_the_top": "the guest", "at_the_end": {"neighbours": {"Ru": {"count": 6, "shortest_Å": 2.36, "mean_Å": 2.68}, "Ta": {"count": 6, "shortest_Å": 2.65, "mean_Å": 2.93}}, "charge_e": 0.21, "volume_Å³": 15.3, "moment_μB": 0.0}, "jump_Å": 2.06, "neighbours_left_behind": 6, "other_atoms_that_moved_over_1_Å": ["Ru 1.6", "Ru 1.5"], "band": [[0.0, 0.0], [0.2, 0.24], [0.6, 0.53], [1.0, 0.63], [1.3, 0.55], [1.4, 0.45], [1.7, 0.45], [1.8, 0.44], [2.0, 0.49], [2.1, 0.34]], "other_bands'_tops_eV": ["0.63", "1.00", "1.01", "2.21 (unfinished)"], "moved_with_spin": false, "rise_in_the_cell's_pressure_from_start_to_top_GPa": 0.41}}], "run_times": ["a search for paths on the learned potential PET-MAD-S 1.6 (101 atoms): 5,713 s on 16 vCPUs (AMD EPYC).", "r²SCAN relaxations and elastic bands in our DFT code, for a guest in a void, 14 runs (101 atoms): 39 to 130 s each on one H200.", "searches for saddles and their ends with a learned potential, and not DFT, 6 runs (101 atoms): 62 to 140 s each on one shared H100.", "searches for lower electronic states, and single points in r²SCAN, PBEsol and RPBE, in our DFT code, 8 runs (100 to 101 atoms): 46 to 180 s each on one H200.", "r²SCAN relaxations and elastic bands in our DFT code, for a guest in a void (101 atoms): 57 s on one H100.", "searches for lower electronic states, and single points in r²SCAN, PBEsol and RPBE, in our DFT code (101 atoms): 188 s on one H100.", "a search for paths on the learned potential PET-MAD-S 1.6, 2 runs (101 atoms): 991 to 1,327 s each on 4 vCPUs (AMD EPYC).", "r²SCAN relaxation of an element's crystal in our DFT code (1 atoms): 9 s on 8 vCPUs (AMD EPYC).", "PBEsol relaxation of an element's crystal in our DFT code (1 atoms): 7 s on 8 vCPUs (AMD EPYC).", "RPBE relaxation of an element's crystal in our DFT code (1 atoms): 8 s on 8 vCPUs (AMD EPYC)."]}